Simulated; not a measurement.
{"formula": "Li2YSbS4", "space_group": "Imma", "property": "band gap", "method": {"name": "HSE06, without phonons or spin–orbit coupling, but for the values that name the coupling", "program": "dft", "known_error": "In our tests on 150 semiconductors to which it gave 1 to 4 eV, HSE06 missed the measured gap by 0.3 eV on average, and was up to about 1 eV too narrow in ionic ones."}, "notes": ["The change that spin–orbit coupling makes to the gap is from HSE06 made self-consistent with it.", "Coordinates of k are in the reciprocal axes of the conventional cell."], "values": {"band_gap_eV": 2.15, "gap_type": "indirect", "valence_top_at": "zone-boundary point k = (0, 0, 1)", "conduction_bottom_at": "zone-boundary point k = (0, 0.5, 0.5)", "least_direct_gap_eV": 2.57, "least_direct_gap_at": "zone-boundary point k = (0, 0, 1)", "band_gap_with_spin_orbit_eV": 2.1, "least_direct_gap_with_spin_orbit_eV": 2.56}, "structure": {"cell": {"a": 7.7, "b": 7.77, "c": 11.02}, "sites": [["Li", "4a", 0, 0, 0], ["Li", "4c", 0.25, 0.25, 0.25], ["Y", "4b", 0, 0, 0.5], ["Sb", "4d", 0.25, 0.25, 0.75], ["S", "8h", 0, 0.0027, 0.2513], ["S", "8i", 0.2502, 0.25, 0.9985]], "relaxed_in": "r²SCAN", "starting_structure": "a calculated one from the Alexandria database"}, "ground_state": {"method": "r²SCAN", "program": "dft", "energy_above_hull_meV_per_atom": 32, "band_gap_eV": 1.85, "band_gap_with_spin_orbit_eV": 1.8, "magnetic_order": "none"}, "run_times": {"this_property": ["HSE06 single point with band energies, 2 runs (16 atoms): 11 s (16 k-points, bands at 1 k-point) and 19 s (3×3×3 k-mesh, bands at 5 k-points) on 16 vCPUs (Intel Xeon).", "HSE06+SOC single point with band energies (16 atoms, 16 k-points, bands at 1 k-point): 95 s on 16 vCPUs (Intel Xeon).", "Together these used 33 vCPU-minutes."]}}